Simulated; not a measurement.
{"formula": "SrFe2(P2O7)2", "space_group": "P-1", "property": "surface energy and band edges", "of": {"face": "(0 0 1)", "termination": "half a plane of SrFe, with O at 0.63 Å beneath it as cut"}, "method": {"name": "r²SCAN+U (U = 2.5 eV on Fe) on a slab, with HSE06 for the band edges that are marked so", "program": "dft", "known_error": "Magnets with a gap are untested, and on ten faces of other crystals ionisation energies were on average 0.8 eV too low in r²SCAN and 0.4 eV off in HSE06, and up to 1.7 and 1.1 too low. No slab in those tests had a U."}, "notes": ["The slab was started in the crystal's magnetic order, and no other was tried at the face.", "The band edges are the crystal's own, and leave out the face's states in the gap.", "The moments are sizes, for each element's outermost atoms, however deep those lie. Each is within a sphere whose radius is about 0.4 of its atom's shortest bond, so a change in that bond at the face changes the value by that alone.", "The cut leaves half of one plane on each side, and a face that ends in a whole plane can have very different values.", "The cut breaks 12.2 Sr–O (2.49 to 3.14 Å) and 9.1 Fe–O (1.96 to 2.09 Å) bonds per nm², for the two new faces together.", "With a U, the d or f electrons at a face may have several states, and no other was sought.", "The slab is bare and stoichiometric. A learned potential (PET-OMat) chose its cut and starting positions, from which r²SCAN+U relaxed it, with its middle held. A reconstruction may have been missed.", "The remaining notes are on the crystal's structure and ground state.", "In our tests on oxides, the gap in r²SCAN with a U missed measured ones by 0.5 eV on average, and was about as often too wide as too narrow.", "r²SCAN+U can choose the wrong magnetic order, or give one to a crystal that really has none."], "caution": "Some of these results are doubtful; see the notes after them.", "values": {"surface_energy_J_per_m2": 0.98, "ionisation_energy_eV": 6.44, "electron_affinity_eV": 3.62, "ionisation_energy_hse06_eV": 7.3, "electron_affinity_hse06_eV": 3.37, "gap_at_face_eV": 1.84, "filled_surface_states_above_valence_top_eV": 0.6, "empty_surface_states_below_conduction_bottom_eV": 0.39, "tensile_surface_stress_averaged_over_directions_N_per_m": 0.7, "outer_atoms_move_out_from_slab_middle_A": {"Sr": -0.17, "Fe": -1.39}, "moment_within_spheres_of_topmost_atoms_μB": {"Fe": 3.82}, "their_moment_within_spheres_in_the_crystal_μB": {"Fe": 4.04}}, "structure": {"cell": {"a": 4.815, "b": 7.146, "c": 7.849, "alpha": 89.91, "beta": 87.62, "gamma": 72.87}, "sites": [["Sr", "1a", 0, 0, 0], ["Fe", "1b", 0, 0, 0.5], ["Fe", "1e", 0.5, 0.5, 0], ["P", "2i", 0.036, 0.3796, 0.2448], ["P", "2i", 0.3814, 0.2306, 0.7013], ["O", "2i", 0.0896, 0.1936, 0.3449], ["O", "2i", 0.112, 0.6474, 0.9198], ["O", "2i", 0.1793, 0.1005, 0.7078], ["O", "2i", 0.1899, 0.447, 0.6508], ["O", "2i", 0.3125, 0.4336, 0.2084], ["O", "2i", 0.3819, 0.8205, 0.4355], ["O", "2i", 0.4912, 0.2401, 0.8823]], "relaxed_in": "r²SCAN+U (U = 2.5 eV on Fe)", "starting_structure": "a measured one from the Crystallography Open Database", "slab": {"atoms": 126, "thickness_A": 23.5, "surface_cell": {"a": 7.35, "b": 9.72, "gamma": 113.0}}}, "ground_state": {"method": "r²SCAN+U", "program": "dft", "energy_above_hull_meV_per_atom": 0, "magnetic_order": "ferrimagnetic"}, "notes_on_the_results": {"notes": ["Relaxing moves O atoms by up to 1.9 Å, so the values are of a face that has rearranged, and may no longer end as it was cut.", "Another cut of this face, which the learned potential puts about as low or lower, wasn't calculated to the end or failed a check.", "The remaining notes are on the crystal's structure and ground state.", "Its opposed Fe moments are equal, as in an antiferromagnet, and it counts as ferrimagnetic only because no symmetry relates their sites."]}, "run_times": {"this_property": ["The learned potential PET-OMat, first guess at the structure, which DFT may not use (21 atoms): 14 s on 4 vCPUs (AMD EPYC).", "The learned potential PET-OMat, screening and relaxations of candidate slabs, 3 runs (at most 96 atoms): from 4.7 min (1 face) to 12 min (13 faces) on 16 vCPUs (AMD EPYC), summing to 23 min.", "r²SCAN+U relaxation in a fixed cell, 7 runs (6 k-points, spin-polarised, cell with vacuum): from 1.9 min (84 atoms, 8 steps) to 5.5 min (84 atoms, 10 steps) on 16 vCPUs (Intel Xeon), summing to 27 min.", "r²SCAN+U single point, 13 runs (spin-polarised): from 12 s (42 atoms, 36 k-points) to 2.7 min (126 atoms, 9 k-points, cell with vacuum) on 16 vCPUs, summing to 14 min.", "r²SCAN+U single point with band energies, 4 runs (spin-polarised): from 9 s (21 atoms, 30 k-points, bands at 1 k-point) to 5.6 min (126 atoms, 9 k-points, bands at 17 k-points, cell with vacuum) on 16 vCPUs, summing to 11 min.", "HSE06 single point with band energies (21 atoms, 30 k-points, bands at 7 k-points, spin-polarised): 68 s on 16 vCPUs (Intel Xeon).", "HSE06 single point, 2 runs (84 atoms, spin-polarised, cell with vacuum): 76 s (2 k-points) and 4.2 min (4 k-points) on 16 vCPUs.", "Together these used 22 vCPU-hours.", "These runs were for 4 cuts of its faces together."]}}